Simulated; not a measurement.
{"formula": "Tl2ZrCl6", "space_group": "Fm-3m", "property": "spin–orbit splittings at the band edges", "method": {"name": "r²SCAN with spin–orbit coupling", "program": "dft", "known_error": "In our tests on 11 semiconductors with no atom heavier than tellurium, r²SCAN's split-off energies were typically 5% under the measured ones (in Carrier and Wei, arXiv:cond-mat/0403409), while its gaps are usually too narrow, and its spin splittings have had only one test against measurement (Sakano et al., arXiv:1205.3005)."}, "notes": ["The bands, and so the gap, were made self-consistent with spin–orbit coupling, with no atom moved.", "The crystal has an inversion, which with time reversal keeps every level twofold, so no band's spins are split.", "The remaining notes are on the crystal's structure and ground state.", "The gap of a halide in r²SCAN+rVV10 is typically 25 to 35% too narrow, by our tests."], "structure": {"cell": {"a": 9.92}, "sites": [["Tl", "8c", 0.25, 0.25, 0.25], ["Zr", "4a", 0, 0, 0], ["Cl", "24e", 0.2483, 0, 0]], "relaxed_in": "r²SCAN+rVV10", "starting_structure": "a calculated one, made by putting other elements into a structure from the Materials Project or the Crystallography Open Database and relaxing it with the learned potential PET-OMat"}, "values": {"r²SCAN_gap_without_the_coupling_eV": 3.83, "r²SCAN_gap_with_the_coupling_eV": 3.8, "valence_top_at": "Γ", "conduction_bottom_at": "Γ", "valence_spin_splitting_meV": 0, "valence_spin_splitting_coefficient_α_eV_Å": 0, "conduction_split_off_energy_eV": 0.005, "conduction_spin_splitting_meV": 0, "conduction_spin_splitting_coefficient_α_eV_Å": 0}, "ground_state": {"method": "r²SCAN+rVV10", "program": "dft", "energy_above_hull_meV_per_atom": 0, "magnetic_order": "none"}, "notes_on_the_results": {"notes": ["Without the coupling, the conduction edge at Γ is a threefold level. With it, the edge there is fourfold, counting spins, and a twofold level lies 4.9 meV higher, which is the split-off energy.", "Without the coupling, the valence edge isn't a threefold level that lies clear of the other bands, so it gets no split-off energy."]}, "run_times": {"this_property": ["r²SCAN single point, 2 runs (9 atoms): 6 s (4×4×4 k-mesh) and 7 s (6×6×6 k-mesh) on 4 vCPUs (AMD EPYC).", "r²SCAN single point with band energies, 2 runs (9 atoms, 4×4×4 k-mesh): 11 s (bands at 5 k-points) and 14 s (bands at 20 k-points) on 4 vCPUs (Intel Xeon).", "r²SCAN+SOC single point with band energies (9 atoms, 4×4×4 k-mesh, with a search for the band edges over many further k-points): 9 s on 16 vCPUs (Intel Xeon).", "Together these used 4.9 vCPU-minutes."]}}